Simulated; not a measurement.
{"formula": "BaNd2CuO5", "space_group": "P4/mbm", "property": "the electronic and static permittivities, Born charges and optical vibrations at Γ", "method": {"name": "the dielectric response, starting from the crystal as relaxed in r²SCAN+U (U = 3 eV on Cu)", "program": "our DFT code", "run_in": "r²SCAN+U, with HSE06's ε∞", "as_run": ["Our DFT code calculated the vibrations at Γ and the Born charges in r²SCAN+U, from the forces and the Berry phases with atoms moved, for the relaxed crystal, in its magnetic order. Perturbation theory here doesn't take that functional with spin, so the electronic permittivity is HSE06's, on the same structure. In our tests HSE06's electronic permittivity was 5% below the measured one in MnO, and 7 to 25% below PBEsol+U's in four oxides."], "by_quantity": ["birefringence: HSE06, on the structure from r²SCAN+U, of the electrons alone, at long wavelengths; in size", "electronic permittivity: HSE06, on the structure from r²SCAN+U", "refractive index: HSE06, on the structure from r²SCAN+U, of the electrons alone, at long wavelengths"], "in_general": "Perturbation theory gives the electronic permittivity and, except in most magnets, the Born charges. Where it can't take the ground state's functional, another stands in. Harmonic vibrations give the ions' part. Against measurements, r²SCAN's electronic permittivity was typically 5% off (HSE06's 2%), at worst 31% high or 66% low, and the top frequency 3%. Across 120 crystals, r²SCAN's static permittivity was typically 4% off below 20, and 21% above. Our DFT code gives the electrons' response and force constants. A repeat uses VASP. Our own scripts take slopes where runs give only forces or Berry phases, impose symmetry and sum rules, find the modes, and apply Gonze and Lee's formulas.", "caveats": ["Our PAW files hold the 4f electrons of Nd in the core, as those of a trivalent ion, so its 4f moments and levels are left out unless a method treats that shell by name."]}, "notes": ["Our DFT code calculated the vibrations at Γ and the Born charges in r²SCAN+U, from the forces and the Berry phases with atoms moved, for the relaxed crystal, in its magnetic order. Perturbation theory here doesn't take that functional with spin, so the electronic permittivity is HSE06's, on the same structure. In our tests HSE06's electronic permittivity was 5% below the measured one in MnO, and 7 to 25% below PBEsol+U's in four oxides."], "values": {"electronic_permittivity": "4.44 (in HSE06, on the structure from r²SCAN+U)", "static_permittivity": 20.8, "refractive_index": "2.107 (in HSE06, on the structure from r²SCAN+U)", "birefringence": "0.026 (in HSE06, on the structure from r²SCAN+U)", "lowest_optical_vibration_at_Γ_in_cm⁻¹": "87 (in r²SCAN+U)", "highest_vibration_at_Γ_without_the_longitudinal_shift_in_cm⁻¹": "652 (in r²SCAN+U)", "highest_vibration_at_Γ_with_the_longitudinal_shift_in_cm⁻¹": 653}, "structure": {"cell": {"a": 6.718, "c": 5.834}, "sites": [["Ba", "2a", 0, 0, 0], ["Nd", "4h", 0.1722, 0.6722, 0.5], ["Cu", "2d", 0, 0.5, 0], ["O", "2b", 0, 0, 0.5], ["O", "8k", 0.3608, 0.8608, 0.2416]], "relaxed_in": "r²SCAN+U (U = 3 eV on Cu)", "starting_structure": "a measured one from the Crystallography Open Database"}, "notes_on_the_results": {"notes": ["Electronic permittivity ε∞, with the ions held: 4.40 in the plane of a and b and 4.51 along c, with a mean of 4.44. Well below the gap and above the vibrations, the mean gives a refractive index of 2.107, and the birefringence is 0.026, with the higher index for a field along c.", "Born charges in e, as means over directions: Ba +2.77, Nd +4.05 (principal values +3.67, +3.85 and +4.63), Cu +1.59 (principal values +0.32, +1.85 and +2.61), O1 −2.67 (principal values −2.98, −2.98 and −2.06), O2 −2.45 (principal values −3.10, −2.14 and −2.11).", "Static permittivity, with the ions free and the cell held: 20.9 in the plane of a and b and 20.6 along c, with a mean of 20.8. Of the 16.3 that the ions add to the mean, 3.25 comes from the vibration at 149 cm⁻¹ (kinetic energy 64% Cu, 20% O and 11% Nd), 3.01 from that at 249 cm⁻¹ (69% O and 29% Cu) and 2.81 from that at 102 cm⁻¹ (71% Ba and 13% O). The lowest vibration that adds 0.1 or more is at 94 cm⁻¹ (72% Ba and 25% Nd), and adds 0.76. The polar vibrations' mean frequency, weighted by what each adds and taken over inverse squares, is 157 cm⁻¹.", "Optical vibrations at Γ, without the longitudinal shift, run from 87 to 652 cm⁻¹, and number 51. The lowest one's kinetic energy is 92% Ba, and the highest one's 99% O. With the field that a long polar wave brings, the highest frequency in any direction is 653 cm⁻¹, and that vibration's kinetic energy is 87% O.", "For comparison, the crystal was relaxed again and calculated wholly in PBEsol, with a U of 7 eV on Cu. Its volume there is 1.9% smaller. That gives a mean electronic permittivity of 5.39 and a static one of 23.0, with the lowest vibration at 84 cm⁻¹."]}, "run_times": {"this_calculation": ["Our DFT code, r²SCAN+U finite-difference Γ-point phonons with their ground state (18 atoms, 54 k-points, spin-polarised): 3.3 min on 16 vCPUs (AMD EPYC).", "Our DFT code, r²SCAN+U single point with Berry-phase polarisation, 14 runs (18 atoms, 5×5×5 k-mesh, spin-polarised): 42 s to 4.3 min each on 16 vCPUs, summing to 26 min.", "Our DFT code, HSE06 single point (18 atoms, 3×3×3 k-mesh, spin-polarised): 72 s on 16 vCPUs (AMD EPYC).", "Our DFT code, HSE06 DFPT permittivity and Born charges with their ground state (18 atoms, 3×3×3 k-mesh, 6×6×6 k-mesh for the field's response in a reduced basis, 2×2×2 k-mesh for the exact exchange in that response, spin-polarised): 26 min on 32 vCPUs (AMD EPYC).", "Our DFT code, PBEsol+U single point, 5 runs (18 atoms, spin-polarised): from 6 s (24 k-points, light settings) to 26 s (144 k-points) on 4 vCPUs (AMD EPYC), summing to 62 s.", "Our DFT code, PBEsol+U search for the lowest filling of the orbitals, 2 runs (18 atoms, 3×3×3 k-mesh, spin-polarised, light settings): 5 to 8 s each on 4 vCPUs (AMD EPYC).", "Our DFT code, PBEsol+U relaxation (18 atoms, 36 k-points, spin-polarised, 8 steps): 69 s on 4 vCPUs (AMD EPYC).", "Our DFT code, PBEsol+U single point with band energies, 3 runs (18 atoms, 144 k-points, spin-polarised): from 10 s (bands at 22 k-points) to 29 s (bands at 40 k-points) on 16 vCPUs, summing to 50 s.", "Our DFT code, PBEsol+U DFPT Γ-point phonons, permittivity and Born charges with their ground state (18 atoms, 54 k-points, 360-point k-mesh for the field's response in a reduced basis, spin-polarised): 6.1 min on 16 vCPUs (AMD EPYC).", "Together these used 24 vCPU-hours."]}}